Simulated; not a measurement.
{"formula": "Ca3Au2Ge", "space_group": "Cmmm", "property": "Bader charges", "method": {"name": "r²SCAN, with Bader's analysis of the density", "program": "our DFT code", "known_error": "In our tests on over 100 crystals, our DFT code's and VASP's mean charges of an element differed by 0.01 e in the median, and by about 0.3 e at most, in perchlorates, where our DFT code's match a calculation with all the electrons."}, "notes": ["Sites are numbered by element in the order of the structure's list, and are given only where an element's atoms differ by 0.05 e or more.", "A Bader charge is not an oxidation state: in a salt it's usually smaller, and in an alloy it also counts how the atoms share the space.", "Our own script averages the atoms' charges, and gives any maximum of the density on a bond between two like atoms of a non-metal or metalloid to those atoms.", "Electrons between the atoms, as in an electride, count as an atom's unless the density has a maximum there.", "The values leave out spin–orbit coupling."], "structure": {"cell": {"a": 5.013, "b": 15.043, "c": 7.488}, "sites": [["Ca", "4k", 0, 0, 0.2525], ["Ca", "8n", 0, 0.3326, 0.2513], ["Au", "2b", 0.5, 0, 0], ["Au", "2c", 0.5, 0, 0.5], ["Au", "4i", 0, 0.1648, 0], ["Ge", "4j", 0, 0.1661, 0.5]], "relaxed_in": "r²SCAN", "starting_structure": "a calculated one from the Alexandria database"}, "values": {"mean_charges_e": {"Ca": 1.38, "Au": -1.34, "Ge": -1.44}, "charges_of_unlike_sites_e": {"Au1": -1.35, "Au2": -1.42, "Au3": -1.3}, "mean_basin_volumes_Å3": {"Ca": 13.9, "Au": 33.2, "Ge": 33.2}}, "ground_state": {"method": "r²SCAN", "program": "our DFT code", "energy_above_hull_meV_per_atom": 78, "magnetic_order": "none"}, "run_times": {"this_property": ["Our DFT code, r²SCAN single point with Bader charges (12 atoms, 320 k-points): 16 s on 16 vCPUs (AMD EPYC)."]}}